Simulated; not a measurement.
{"property": "capture of carriers at a defect's level", "host": "4H-SiC", "formula": "SiC", "space_group": "P6_3mc", "defect": "O on a site of C next to an interstitial O", "symbol": "O_C–O_i", "level": "(+2/+1)", "lies_on": "the hexagonal site of C", "series": ["Capture at the levels of O_C–O_i in 4H-SiC", "Capture at the (+2/+1) level of O_C in 4H-SiC, alone and with a neighbouring defect", "Capture at the (+2/+1) level of O_i in 4H-SiC, alone and with a neighbouring defect"], "method": "Every value is calculated by DFT, and not measured, in our plane-wave PAW DFT code. Each is under its method's name: the screened hybrid HSE06; DD-r²SCAN, which is r²SCAN with a share of 1/ε∞ = 0.151 of unscreened exact exchange; the middle-range hybrid HISS; or plain r²SCAN, whose gap is too narrow. The cell has 160 sites, on r²SCAN's lattice, with a shifted 2×2×2 k-mesh and smooth cutoffs centred on 510 eV (HSE06 and HISS) and 540 eV (DD-r²SCAN and r²SCAN). Each charge's start came from a search of many sites, shapes and spins in r²SCAN and HSE06, on an earlier build. HSE06 relaxed those starts. To find two states that a downhill path joins, one charge's structure is then given the other charge and relaxed. Each method relaxed both states at those spins, and followed each along the line through the minima, with closed shells kept unpolarised. Lower electronic states were searched for at both minima's structures, and not at the other points. The points take a looser SCF tolerance than the default, which moved a test's energy by under 0.2 meV. Where the carrier leaves its orbital on the defect, the difference of the two curves is extended as a straight line. Levels have Kumagai and Oba's correction (Phys. Rev. B 89, 195205), and count from that method's own band edges. The ions beyond the cell are added, as a second vibration that a point charge displaces, to the relaxation energies, Huang–Rhys factors, light, barriers and cross-sections. Cross-sections follow Alkauskas, Yan and Van de Walle (Phys. Rev. B 90, 075202), on each method's anharmonic curves. All take HSE06's electron–phonon coupling with the bands within 26 meV of the edge, uncorrected for the cell's charge, and a point charge's Sommerfeld factor at HSE06's harmonic mean mass. That analysis is by our own code. There is no spin–orbit coupling, dispersion term, vibrational entropy or narrowing of the gap by vibrations.", "lab_check": {"result": "This kind missed most of the marks that were set before it was compared with measurements. Only its levels passed. The figures are HSE06's, mostly for Si, Ge and GaN, and no gate oxide or silicon nitride was checked.", "levels": "Passed in HSE06 and DD-r²SCAN, and missed in the other two. 55 of 57 were found, and missed by 0.13 eV on average (10% of the gap), and by up to 0.67. DD-r²SCAN's missed by 0.13, HISS's by 0.18 and r²SCAN's by 0.28. Differences within a host missed by 0.14 eV, which is 90% of their mean size, though those over 0.2 eV had the right sign in 93% of pairs. The only three in oxides (Ga₂O₃ and ZnO) were all about 0.4 eV too shallow (34 to 71% of their depth). HSE06's gaps of GaN and AlN are 8% too narrow, and the other hybrids' 5 to 16% too wide. Oxides' gaps may be further off.", "relaxation_energies": "Missed. 20 were too large by 0.17 eV on average (53% of the measured mean), as an offset and not a factor, and the other hybrids' were larger still. In GaN about 0.07 eV of that comes from how the measured ones are defined. Changes within a host were good to 28%, and those over 0.1 eV had the right sign in 96% of pairs. Ten phonon energies were 37% too low, largely as they leave out the ions beyond the cell.", "light": "Missed. All 16 energies were too low, by 0.45 eV on average (17%; DD-r²SCAN's missed by 12% and HISS's by 11%) and by up to 1.3 in ZnO, though changes over 0.2 eV within a host all had the right sign. Ten widths in GaN were within 11% on average, but their order was unreliable.", "cross_sections": "Missed badly. 30 of 44 got a value. The 16 that release under three times their relaxation energy were off by a median factor of 10, and by up to 10⁵. The other 14 were off by a median factor of about 6,000, and by up to 10¹⁰ or more, nearly all too low, as were all 7 at attractive centres.", "barriers": "Missed. The cross-sections' own had a value for only 11, which missed by 0.02 eV on average, or as much as their size. Of the 16 classical barriers on the curves, 8 were under 0.1 eV, and the rest were 0.12 to 2.3 eV. So a high barrier or a small cross-section here doesn't show that the real capture is slow."}, "known_error": "A random sample, of 69 levels of 25 defects, was repeated in HSE06 in a cell about twice as large, at one k-point. In gaps over 2 eV the levels moved by 0.3% of the gap on average, the relaxation energies by 1.5% of their mean and the barriers by 5% of theirs. In narrower gaps those were 1.3%, 7% and 27%, the last mostly in a few cases. Cross-sections typically moved under twofold, but at worst by over 10⁵ (in Ge). By the later, fuller set of those repeats, about one in nine distances between the minima, and one in seven Huang–Rhys factors, moved by 10% or more. Searching 26 crossings in all coordinates changed their barriers by about 20% of their mean, and lowered 5 by over 0.1 eV. In a small cell, VASP's HSE06 repeated 172 sums of the two relaxation energies to 0.3% of their mean in the wider gaps, and to 0.5% in the narrower. In one more it ended in another electronic state, and was 55% higher. A barrier that rests on an extended curve is rough. Searching 61 defects again, with three times the random moves, found a lower state at 7 of their 183 stable charges (4%).", "definitions": "Q is the mass-weighted distance along the straight line from the higher charge's minimum (x = 0) to the lower's (x = 1). A charge's relaxation energy is its energy at the other's structure above its own minimum. Its phonon energy is from the cell's curvature along Q about that minimum, and its Huang–Rhys factor counts the phonons in its relaxation. A barrier on the curves is the least classical energy at which the two states meet, with the carrier at its band's edge. Tunnelling or a crossing off the line can make a real activation energy far lower, and a repulsive centre's field adds to it. Marcus's is (released − λ)²/4λ, for the mean relaxation energy λ, where the two are within twofold. A capture is inverted if it releases more than the final charge's relaxation energy. Light's energies are vertical ones, between the level and that band's edge. They're given where they lie in the gap and both charges keep the carrier on the defect, and don't show that it glows. A width is at half height, for a Gaussian. It takes one vibration along the line for all those in the cell, and so is narrower than they would give wherever soft and stiff ones both take part. A cross-section is for direct capture by many phonons alone, into one final structure, and is the coefficient over √(3kT/m), with the density-of-states mass. It leaves out capture through excited or hydrogen-like states, other vibrations, Auger capture and light, so a real one can be far larger. The carrier is taken to be in its band, though many oxides trap holes by themselves. A host's atom between the sites, with an empty site beside it, has sometimes just swung aside by about 1 Å, with its bonds whole. A small v is a vacancy.", "notes_with_values_in_HSE06_unless_they_name_another_method": ["Some of these results are doubtful; see the notes after them."], "band_gap_eV": {"HSE06": 3.14, "DD-r²SCAN": 3.5, "HISS": 3.68, "r²SCAN": 2.61}, "level_above_valence_band_eV": {"HSE06": 1.95, "DD-r²SCAN": 2.03, "HISS": 2.25, "r²SCAN": 1.52}, "distance_between_the_minima_u½Å": {"HSE06": 1.49, "DD-r²SCAN": 1.52, "HISS": 1.52, "r²SCAN": 1.46}, "longest_move_of_an_atom_Å": {"HSE06": 0.2, "DD-r²SCAN": 0.2, "HISS": 0.2, "r²SCAN": 0.2}, "part_of_each_relaxation_energy_from_ions_beyond_the_cell_eV": 0.09, "states": [{"charge": 2, "net_spin_μB": 0, "structure_in_HSE06": "One O lies 0.54 Å from a 4-fold site of C, with 3 Si at 1.80 to 1.82 Å and 1 O at 2.24 Å. One O lies between the sites, with 1 C at 1.44 Å and 1 Si at 1.60 Å. Those two atoms are 2.24 Å apart. Of the host's other atoms, these have drawn apart: Si–C from 1.89 to 2.66 Å.", "relaxation_energy_eV": {"HSE06": 0.66, "DD-r²SCAN": 0.71, "HISS": 0.76, "r²SCAN": 0.63}, "phonon_energy_meV": {"HSE06": 47, "DD-r²SCAN": 48, "HISS": 50, "r²SCAN": 47}, "Huang_Rhys_factor": {"HSE06": 13.0, "DD-r²SCAN": 14.0, "HISS": 14.0, "r²SCAN": 12.0}}, {"charge": 1, "net_spin_μB": 1, "structure_in_HSE06": "One O lies 0.70 Å from a 4-fold site of C, with 3 Si at 1.75 to 1.80 Å. One O lies between the sites, with 1 C at 1.43 Å and 1 Si at 1.58 Å. Those two atoms are 2.30 Å apart. Of the host's other atoms, these have drawn apart: Si–C from 1.89 to 2.69 Å.", "relaxation_energy_eV": {"HSE06": 0.48, "DD-r²SCAN": 0.54, "HISS": 0.58, "r²SCAN": 0.46}, "phonon_energy_meV": {"HSE06": 42, "DD-r²SCAN": 44, "HISS": 47, "r²SCAN": 42}, "Huang_Rhys_factor": {"HSE06": 10.0, "DD-r²SCAN": 11.0, "HISS": 11.0, "r²SCAN": 9.6}}], "electron_capture": {"reaction": "O_C–O_i(+2) + e⁻ → O_C–O_i(+1)", "centre": "attractive", "energy_released_eV": {"HSE06": 1.19, "DD-r²SCAN": 1.47, "HISS": 1.43, "r²SCAN": 1.09}, "barrier_rests_on_an_extended_curve_in": "HSE06, DD-r²SCAN, HISS and r²SCAN", "Marcus's_barrier_eV": {"HSE06": 0.17, "DD-r²SCAN": 0.29, "HISS": 0.21, "r²SCAN": 0.14}, "emitted_light_eV": {"HSE06": 0.71, "DD-r²SCAN": 0.93, "HISS": 0.85, "r²SCAN": 0.63}, "its_width_at_0_K_eV": {"HSE06": 0.34, "DD-r²SCAN": 0.36, "HISS": 0.36, "r²SCAN": 0.33}, "absorbed_light_that_frees_the_carrier_eV": {"HSE06": 1.85, "DD-r²SCAN": 2.18, "HISS": 2.19, "r²SCAN": 1.72}, "doubts_on_the_cross_section": "An attractive centre often captures much faster through its hydrogen-like states.", "direct_multiphonon_cross_section_at_300_K_cm²": {"HSE06": 1.5e-15, "DD-r²SCAN": 9.4e-17, "HISS": 3.9e-16, "r²SCAN": 4.6e-15}, "its_range_among_the_hybrids_in_decades": 1.2, "in_HSE06": {"coupling_eV_per_u½Å": 0.097, "coupling_taken_at": "O_C–O_i(+1)", "Sommerfeld_factor_at_300_K": 19.0, "coefficient_at_300_K_cm³_per_s": 2.9e-08, "cross_section_cm²": {"150 K": 1.8e-15, "450 K": 1.9e-15}, "its_activation_energy_near_300_K_eV": 0.01}}, "hole_capture": {"reaction": "O_C–O_i(+1) + h⁺ → O_C–O_i(+2)", "centre": "repulsive", "energy_released_eV": {"HSE06": 1.95, "DD-r²SCAN": 2.03, "HISS": 2.25, "r²SCAN": 1.52}, "Marcus's_barrier_eV": {"HSE06": 0.83, "DD-r²SCAN": 0.79, "HISS": 0.93, "r²SCAN": 0.43}, "emitted_light_eV": {"HSE06": 1.29, "DD-r²SCAN": 1.32, "HISS": 1.49, "r²SCAN": 0.89}, "its_width_at_0_K_eV": {"HSE06": 0.46, "DD-r²SCAN": 0.48, "HISS": 0.5, "r²SCAN": 0.45}, "absorbed_light_that_frees_the_carrier_eV": {"HSE06": 2.43, "DD-r²SCAN": 2.57, "HISS": 2.83, "r²SCAN": 1.98}, "direct_multiphonon_cross_section_at_300_K_cm²": {"HSE06": 6.7e-23, "DD-r²SCAN": 4.9e-23, "HISS": 8.3e-24, "r²SCAN": 1.1e-20}, "its_range_among_the_hybrids_in_decades": 0.9, "in_HSE06": {"coupling_eV_per_u½Å": 0.015, "coupling_taken_at": "O_C–O_i(+2)", "Sommerfeld_factor_at_300_K": 0.0028, "coefficient_at_300_K_cm³_per_s": 6.1e-16, "cross_section_cm²": {"150 K": 2.7e-24, "450 K": 7.1e-22}, "its_activation_energy_near_300_K_eV": 0.14}}, "agreement_between_methods": {"the_level_lies": {"in the gap's upper half": "HSE06, DD-r²SCAN, HISS and r²SCAN"}, "the_lower_barrier_on_the_curves_is": {"the electron's": "HSE06 and HISS", "neither, within 0.05 eV or both too high": "DD-r²SCAN and r²SCAN"}, "the_electron's_capture_is": {"inverted": "HSE06, DD-r²SCAN, HISS and r²SCAN"}, "the_hole's_capture_is": {"inverted": "HSE06, DD-r²SCAN, HISS and r²SCAN"}, "range_of_λ_among_the_hybrids_as_percent_of_its_mean": 16}, "atoms_in_HSE06": {"orbital_that_takes_the_carrier": "By Löwdin's projections at x = 0.5 and one k-point, which can make like atoms differ, it has 47% on Si4 (mostly p), and 11% on the half of the atoms that is furthest from the defect.", "bonds_and_near_distances_that_change_most_Å_from_+2_to_+1": ["Si9–C4 1.951 → 1.869", "Si1–O1 1.821 → 1.749", "C2–Si4 1.815 → 1.869", "C3–Si4 1.816 → 1.868", "Si7–C4 1.906 → 1.880", "C4–Si8 1.905 → 1.879"], "columns": "atom | place at x = 0, in Å from the defect's middle | move to x = 1, in Å | moments at x = 0 and 1, in μB | Bader charges likewise", "nearest_atoms": ["O1 | 0.01 0.83 0.75 | 0.01 0.15 -0.13 | 0.00 0.07 | -1.71 -1.75", "O2 | -0.01 -0.83 -0.75 | 0.00 0.03 -0.09 | 0.00 0.03 | -1.47 -1.46", "C1 | -0.01 -1.82 -1.80 | 0.00 0.00 -0.04 | 0.00 0.00 | -1.58 -1.58", "Si1 | 0.00 0.74 -1.06 | 0.00 0.03 -0.04 | 0.00 0.01 | 3.04 3.08", "Si2 | 1.61 1.33 1.39 | -0.01 -0.01 -0.03 | 0.00 0.03 | 2.94 2.93", "Si3 | -1.61 1.32 1.39 | 0.02 -0.02 -0.02 | 0.00 0.04 | 2.94 2.92", "Si4 | -0.01 -1.78 1.28 | -0.01 0.10 0.09 | 0.00 0.40 | 2.78 2.29", "Si5 | 1.61 -2.54 -1.22 | -0.02 0.02 0.02 | 0.00 0.01 | 2.89 2.88", "Si6 | -1.61 -2.55 -1.21 | 0.02 0.01 0.02 | 0.00 0.01 | 2.88 2.88", "C2 | 1.57 -2.44 0.68 | -0.02 0.01 0.01 | 0.00 0.03 | -2.85 -2.85", "C3 | -1.58 -2.46 0.68 | 0.01 0.00 0.01 | 0.00 0.03 | -2.84 -2.85", "C4 | 0.00 -1.46 3.13 | 0.00 -0.07 0.12 | 0.00 0.06 | -2.80 -2.87", "Si7 | 1.55 -0.59 3.82 | -0.02 -0.02 0.02 | 0.00 0.02 | 2.85 2.85", "Si8 | -1.55 -0.59 3.83 | 0.02 -0.02 0.02 | 0.00 0.02 | 2.85 2.85", "Si9 | 0.00 -3.28 3.83 | 0.00 -0.02 0.04 | 0.00 0.03 | 2.83 2.86"]}, "curves_in_HSE06": {"columns": "x | Q in u½Å | the cell's energy in eV above its own minimum, of O_C–O_i(+2) | of O_C–O_i(+1). Brackets mark a point that the curve leaves out, as one charge's electrons are changing their state there or before it, and a dash one that wasn't obtained.", "points": ["-2.05 | -3.06 | 2.600 | –", "-1.51 | -2.25 | 1.402 | (2.147)", "-1.00 | -1.49 | 0.604 | (1.343)", "-0.49 | -0.73 | 0.144 | (0.788)", "0.00 | 0.00 | 0.000 | 0.391", "0.25 | 0.37 | 0.037 | 0.233", "0.50 | 0.75 | 0.146 | 0.109", "0.75 | 1.12 | 0.326 | 0.029", "1.00 | 1.49 | 0.573 | 0.000", "1.56 | 2.32 | 1.359 | 0.159", "2.07 | 3.09 | 2.349 | 0.613", "2.60 | 3.88 | 3.595 | 1.404", "3.16 | 4.72 | 5.123 | 2.598"]}, "host_crystal": {"primitive_cell_Å": ["3.0779 0.0000 0.0000", "-1.5390 2.6655 0.0000", "0.0000 0.0000 10.0772"], "supercell_matrix": [[0, 4, 0], [2, -1, -1], [-5, -2, 0]], "nearest_image_Å": 12.3, "means_over_directions_in_r²SCAN": {"optical_permittivity": 6.64, "static_permittivity": 10.0, "mean_longitudinal_optical_phonon_meV": 121}, "masses_of_one_band_and_valley_in_HSE06": {"electron": {"density_of_states": 0.35, "harmonic_mean": 0.34}, "hole": {"density_of_states": 1.6, "harmonic_mean": 0.68}}}, "notes_on_the_results": {"notes_with_values_in_HSE06_unless_they_name_another_method": ["O_C–O_i(+1) is never the lowest charge (a negative U), by at least 1.52 eV: +2 and 0 are equal at 0.43 eV from the valence band's edge, though their lowest states and its own aren't all on one kind of site."]}, "run_times": ["HSE06 relaxation and search for lower electronic states in our DFT code, 3 runs (161 atoms): 24 to 30 s each on one H100.", "HSE06 in our DFT code: both charges' relaxations, the points of both curves, and the searches for lower electronic states (161 atoms): 209 s on one H100.", "HSE06 relaxation of the perfect supercell, and band edges in the primitive cell, in our DFT code (160 atoms): 17 s on one H200.", "HSE06 electron–phonon couplings with the band edges in our DFT code (161 atoms): 144 s on one H100.", "DD-r²SCAN in our DFT code: both charges' relaxations, the points of both curves, and the searches for lower electronic states (161 atoms): 259 s on one H100.", "DD-r²SCAN relaxation of the perfect supercell, and band edges in the primitive cell, in our DFT code (160 atoms): 22 s on one H200.", "HISS in our DFT code: both charges' relaxations, the points of both curves, and the searches for lower electronic states (161 atoms): 236 s on one H100.", "HISS relaxation of the perfect supercell, and band edges in the primitive cell, in our DFT code (160 atoms): 24 s on one H200.", "r²SCAN in our DFT code: both charges' relaxations, the points of both curves, and the searches for lower electronic states (161 atoms): 1,352 s on 32 vCPUs (AMD EPYC 9755).", "r²SCAN relaxation of the perfect supercell, and band edges in the primitive cell, in our DFT code (160 atoms): 27 s on 32 vCPUs (AMD EPYC)."]}